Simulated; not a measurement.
{"formula": "Zn4SeS3", "space_group": "P-43m", "property": "point defect", "of": {"defect": "Se on Zn's site"}, "method": {"name": "r²SCAN supercell at one k-point, searched from several starting structures in PBEsol, corrected for its size, and set against HSE06's band edges, with the energies of the states that are stable or nearly so from a larger supercell of 96 atoms", "program": "VASP 6.6.1, with our DFT code for the band edges and the permittivity, and pydefect 0.10.1 for the correction", "known_error": "This sort of defect wasn't checked systematically, but donors' levels deeper than 0.1 eV were 0.4 eV from measured ones on average, and anion vacancies' 0.6 eV; formation energies were 0.5 eV off for Schottky and Frenkel pairs, nearly all in halides, and a like calculation of neutral oxygen vacancies was 0.8 eV off; those tests had no larger supercell."}, "notes": ["The remaining notes are on the crystal's structure and ground state.", "The gap in r²SCAN is typically 20 to 30% too narrow, by our tests."], "caution": "Some of these results are doubtful; see the notes after them.", "structure": {"cell": {"a": 5.459}, "sites": [["Zn", "4e", 0.2563, 0.2563, 0.2563], ["Se", "1a", 0, 0, 0], ["S", "3c", 0, 0.5, 0.5]], "relaxed_in": "r²SCAN", "starting_structure": "an ordered model of a disordered alloy, made by putting other elements into a structure from the Materials Project or the Crystallography Open Database and relaxing it with the learned potential PET-OMat"}, "values": {"host_band_gap_eV": 3.03, "stable_charges": [2, 1, 0, -1, -2], "transition_levels": [{"charges": "+2/+1", "above_valence_band_eV": 0.34, "below_conduction_band_eV": 2.69}, {"charges": "+1/0", "above_valence_band_eV": 0.78, "below_conduction_band_eV": 2.25}, {"charges": "0/-1", "above_valence_band_eV": 2.1, "below_conduction_band_eV": 0.93}, {"charges": "-1/-2", "above_valence_band_eV": 2.21, "below_conduction_band_eV": 0.82}], "formation_energy_with_fermi_level_at_valence_band_top_eV": {"+2": 1.06, "+1": 1.4, "0": 2.18, "-1": 4.28, "-2": 6.49}, "formation_energy_with_fermi_level_in_mid_gap_eV": 2.18, "growth_for_these_energies": {"favours_the_defect": "most", "chemical_potentials_from_elements_at_0_K_eV": {"Se": 0.0, "Zn": -1.7}, "in_equilibrium_with": ["the phases into which the crystal would decompose, in its place", "elemental Se", "solid ZnS from the Materials Project"]}, "opposite_growth": {"chemical_potentials_from_elements_at_0_K_eV": {"Se": -1.7, "Zn": 0.0}, "in_equilibrium_with": ["the phases into which the crystal would decompose, in its place", "elemental Zn", "solid ZnS from the Materials Project"], "adds_to_formation_energy_eV": 3.4}, "unpaired_electrons": {"+2": 0, "+1": 1, "0": 0, "-1": 1, "-2": 0}, "capture_of_a_carrier": {"charge_before": -1, "captures": "hole", "zero_phonon_line_eV": 2.1, "relaxation_energy_eV": 1.23, "mean_phonon_energy_meV": 12, "huang_rhys_factor": 101.1, "classical_barrier_to_nonradiative_capture_eV": 0.15, "emission_peak_if_radiative_eV": 0.87, "emission_width_at_300_K_eV": 0.6}}, "ground_state": {"method": "r²SCAN", "program": "our DFT code", "energy_above_hull_meV_per_atom": 8, "magnetic_order": "none"}, "notes_on_the_results": {"notes": ["Charges from +4 to −2 were calculated, in a supercell of 48 atoms whose images lie 9.5 Å apart. There, at one mean-value k-point, away from Γ, VASP relaxed 25 defect structures with PBEsol, and then, with r²SCAN, the best at each charge that the defect held. A relaxation stops, often at its first step in the second functional, once it is predicted to gain under 4 meV more in the first or 8 meV in the second, and that gain is counted. One that runs out of steps may have up to 50 meV left. The size correction (after Kumagai and Oba) uses a static permittivity of 8.8.", "Aligned by the mean electrostatic potential, HSE06's valence-band top lies 0.42 eV below r²SCAN's, and its conduction-band bottom 0.21 eV above r²SCAN's, whose gap is 2.40 eV with the supercell's settings. Unless it is said below, a deep level stays put while those edges move, so its depth changes by that edge's shift.", "With r²SCAN, VASP also relaxed the states that are stable or nearly so in a larger supercell, of 96 atoms whose images lie 13.4 Å apart, and corrected them likewise. That changed their energies by −0.07 eV at +2, −0.03 eV at +1, −0.05 eV at 0, 0.00 eV at −1 and +0.10 eV at −2. The results include those changes, while the structures, the relaxation that follows a capture and any other state's energy are the first cell's. Counting from the valence-band top, the first cell alone gave (+2/+1) at 0.30 eV; (+1/0) at 0.80 eV; (0/−1) at 2.05 eV; (−1/−2) at 2.11 eV. A still larger cell might move (−1/−2) by up to as much again, either way.", "At a charge of +2, it has 1 Se at 2.45 Å and 3 S at 2.47 to 2.50 Å, where Zn had 3 S at 2.34 Å and 1 Se at 2.42 Å. At a charge of +1, with one unpaired electron and 78% of the atoms' spin on one Se and one S, it has 1 Se at 2.46 Å and 3 S at 2.46 to 2.97 Å, where Zn had 3 S at 2.34 Å and 1 Se at 2.42 Å, and lies 0.5 Å off the site. At a charge of 0, it has 2 S at 2.46 Å and 1 Se at 2.49 Å, where Zn had 3 S at 2.34 Å and 1 Se at 2.42 Å, and lies 0.8 Å off the site. At a charge of −1, with one unpaired electron and 54% of the atoms' spin on one Se, it has 1 S at 2.24 Å and 1 Zn at 2.56 Å, where Zn had 3 S at 2.34 Å and 1 Se at 2.42 Å, and lies 1.2 Å off the site, and one S atom has moved 0.8 Å away from the defect's site. At a charge of −2, it has 1 S at 2.19 Å and 1 Zn at 2.38 Å, where Zn had 3 S at 2.34 Å and 1 Se at 2.42 Å, and lies 1.5 Å off the site, and one S atom has moved 1.1 Å away from the defect's site.", "These energies put the crystal 8 meV per atom above its competing phases of other formulas, which is within the functional's error, so it is taken as level with them, which narrows the chemical potentials' range or fixes them.", "At a charge of −1 the defect can capture a hole from the valence-band top, which frees 2.10 eV. The atoms then move, by 12.9 amu^½ Å in mass-weighted distance, and give 1.23 eV to phonons, so the emission peaks at 0.87 eV. Of that relaxation, 0.11 eV is the correction for the cell's size, mostly for the ions' polarisation beyond it. The motion and its forces are only those within the cell. By the forces that set off that motion, the phonons' mean energy is 12 meV, and so the Huang–Rhys factor is 101. That makes the band 0.29 eV wide at half its height in the cold, and 0.60 eV at 300 K. The two states' parabolas cross 0.15 eV up, which is the classical barrier to capture without light. Any error in HSE06's gap passes into these energies. Stiff modes rule the phonons' mean energy, so the Huang–Rhys factor is a lower bound. In our tests in GaN, this method's emission peaks were 0.15 to 0.9 eV too low.", "These numbers aren't settled, and are only for information. With the Fermi level at the valence-band top, the formation energy came out at 1.94 eV at a charge of +3.", "The level (+2/+1) lies inside r²SCAN's own valence band, and would leave the gap if it moved with that edge to HSE06's. The charge −1 is stable by only 0.06 eV, which is within this method's error, so it may not be stable at all. Only the nearest neighbours are listed, so longer bonds may be left out. HSE06 often makes so wide a gap too narrow, by a few tenths of an eV or, in the widest, by over 2 eV, so levels may lie further from one edge or both than is given, and one just inside the true gap may be missed. The edges' error also passes into the formation energies of charged states, and of those with a shallow or localised carrier."]}, "run_times": {"this_property": ["Our DFT code, r²SCAN single point (8 atoms, 54 k-points): 4 s on 4 vCPUs (AMD EPYC).", "Our DFT code, HSE06 single point with band energies (8 atoms, 54 k-points, bands at 1 k-point): 17 s on 16 vCPUs (AMD EPYC).", "Our DFT code, r²SCAN single point with band energies (8 atoms, 108 k-points, bands at 4 k-points): 7 s on 4 vCPUs (AMD EPYC).", "Our DFT code, r²SCAN DFPT Γ-point phonons, permittivity and Born charges with their ground state (8 atoms, 5×5×5 k-mesh, 5×5×5 k-mesh for the density and further k-points of its own for the field's response): 19 s on 16 vCPUs (AMD EPYC).", "pydefect, finite-size charge corrections, 29 runs: 1 to 3 s each on 4 vCPUs (AMD EPYC), summing to 60 s.", "Its runs, timed or not, include those on the perfect crystal, and any on an element, but not those behind its hull of competing phases."]}}